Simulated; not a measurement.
{"formula": "Ca3MnTa3N8", "space_group": "R-3m", "property": "plasma frequency and Fermi velocity", "method": {"name": "r²SCAN", "program": "The DFT code and BoltzTraP2 26.3.1", "known_error": "In our tests on 28 metals, its plasma frequencies missed the measured ones by 13% in the median and were mostly too high, most of all in the magnets Fe and FeSn, at 1.7 and 2.6 times the measured."}, "notes": ["BoltzTraP2 interpolated the bands from 438 irreducible k-points. The sums over the Fermi surface are at 300 K, without spin–orbit coupling. The plasma frequency is Drude's, unscreened. All electrons are taken to have one mean free path λ, which isn't calculated. Correlations that make electrons heavier are left out.", "These are the figures of the magnetic order that is given, and can change much with that order.", "The remaining notes are on the crystal's structure and ground state.", "r²SCAN can give a metal moments that are too large, or that the real one lacks, and can choose the wrong order."], "caution": "The crystal's structure or ground state is in some doubt; see the notes after the results.", "values": {"plasma_frequency_eV": 2.69, "rms_fermi_velocity_1e5_m_per_s": 4.51, "resistivity_times_mean_free_path_1e-16_ohm_m2": 32.4, "lowest_plasma_frequency_eV": 1.81, "highest_plasma_frequency_eV": 3.04, "resistivity_times_mean_free_path_along_best_axis_1e-16_ohm_m2": 26.0, "resistivity_times_mean_free_path_along_worst_axis_1e-16_ohm_m2": 64.0}, "structure": {"cell": {"a": 6.199, "c": 16.685}, "sites": [["Ca", "9d", 0.5, 0, 0.5], ["Mn", "3a", 0, 0, 0], ["Ta", "9e", 0.5, 0, 0], ["N", "6c", 0, 0, 0.2623], ["N", "18h", 0.1642, 0.8358, 0.0655]], "relaxed_in": "r²SCAN", "starting_structure": "a calculated one from the Alexandria database"}, "ground_state": {"method": "r²SCAN", "program": "dft", "energy_above_hull_meV_per_atom": 61, "magnetic_order": "antiferromagnetic", "kind_of_order_is_decided_in_this_method": false}, "notes_on_the_results": {"notes": ["The plasma frequency is 3.04 eV in the ab plane and 1.81 along c, with a root mean square of 2.69. On their own k-mesh, these sums have 0.17 states per eV and atom at the Fermi level.", "The resistivity times λ is 26.0 × 10⁻¹⁶ Ω m² in the ab plane and 64.0 along c, with a harmonic mean of 32.4.", "The remaining notes are on the crystal's structure and ground state.", "The magnetic order is undecided, since the lowest states are too close to rank with confidence.", "The ground state's Fermi level lies about 0.9 eV above a gap of about 0.5 eV, with 2 electrons between them for every 30 atoms.", "Without a U, r²SCAN may turn an insulating nitride with moments into a metal: in our tests HSE06 opened a gap of over 0.3 eV in 12 of 40 such metals."]}, "run_times": {"this_property": ["r²SCAN single point with band energies, 7 runs (30 atoms, 256 k-points, spin-polarised): from 30 s (bands at 32 k-points) to 2.4 min (bands at 320 k-points) on 16 vCPUs (AMD EPYC), summing to 10 min.", "BoltzTraP2, band interpolation and Boltzmann transport, 4 runs (30 atoms, 12 bands): from 3 s (32 irreducible k-points) to 6 s (438 irreducible k-points) on 4 vCPUs (AMD EPYC), summing to 18 s.", "Together these used 2.8 vCPU-hours."]}}